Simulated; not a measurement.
{"formula": "ZrSnTe", "space_group": "P4/nmm", "property": "core-level binding energy in X-ray photoemission", "of": {"line": "Zr 3d5/2"}, "method": {"name": "HSE06 without the valence electrons' spin–orbit coupling, with a core electron lifted to the Fermi level on one atom in a supercell of 48 atoms, and the valence electrons relaxed (ΔSCF)", "program": "dft", "known_error": "In our tests without moments, this calculation in HSE06 put 15 measured lines of elements past Ti too low by 0.4 to 2.8 eV, so only differences between one element's crystals should be set against measurements."}, "notes": ["The energies are the calculation's own, with no measured line to set their scale. In the supercell, the DFT code's search for a lower state of the electrons was off. Satellites, vibrations and surfaces are left out."], "structure": {"origin_choice": 2, "cell": {"a": 4.095, "c": 8.785}, "sites": [["Zr", "2c", 0.25, 0.25, 0.2635], ["Sn", "2a", 0.75, 0.25, 0], ["Te", "2c", 0.25, 0.25, 0.6198]], "relaxed_in": "r²SCAN", "starting_structure": "a calculated one from the Materials Project"}, "values": {"binding_energy_from_the_fermi_level_eV": 179.27, "counted_from": "the Fermi level"}, "ground_state": {"method": "r²SCAN", "program": "dft", "energy_above_hull_meV_per_atom": 0, "magnetic_order": "none"}, "notes_on_the_results": {"notes": ["The same calculation in plain r²SCAN gives 180.57 eV. Part of that difference is the core's own, and alike in all of the element's crystals.", "The energies include +0.05 eV, by which a finer search of the k-points moves their zero in the ground state's own functional."]}, "run_times": {"this_property": ["HSE06 single point (6 atoms, 216 k-points): 59 s on 16 vCPUs (AMD EPYC).", "HSE06 ΔSCF core-level binding energy from a ground state and a spin-polarised core-hole run (48 atoms, 3×3×3 k-mesh): 42 min on 32 vCPUs (Intel Xeon).", "r²SCAN single point (6 atoms, 216 k-points): 9 s on 4 vCPUs (AMD EPYC).", "r²SCAN ΔSCF core-level binding energy from a ground state and a spin-polarised core-hole run (48 atoms, 3×3×3 k-mesh): 2.5 min on 16 vCPUs (AMD EPYC).", "Together these used 23 vCPU-hours."]}}